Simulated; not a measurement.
{"material": "amorphous SiO₂/largely crystalline HfO₂ with an oxide layer of 75% Sc and 25% P", "family": "dipole layers between amorphous silica and largely crystalline hafnia", "design": {"dopant": "P", "codopant": "Sc", "share": 75}, "added_cations_1e14_per_cm2": {"P": 1.81, "Sc": 5.44}, "method": "Learned potentials made this structure. NEP89 quenched the two films, and PET-MAD relaxed them, and then, with every mass set to 25 u, melted the middle of the stack at 5000 K, held it at 3200 K for 4.5 ps, cooled it to 1400 K in 9 ps and then to 100 K, and relaxed it. r²SCAN at 500 eV (PAW, Γ point, dipole correction) then relaxed it for up to 12 steps, towards 0.12 eV/Å. Atoms tagged 0 stayed where the potentials put them, and those tagged 2 moved as one body. The undoped stacks' and crystalline oxides' values were calculated beforehand in the DFT code, with the same PAW files. A threshold shift is the vacuum step of a blank, which is the same stack with a layer of HfO₂, less this stack's. In trials with P alone, no chain of bonds joined the silica to the hafnia in 3 of 16 cells. The shift of such a cell is that of two separate faces with the oxide between them, and not of a bonded gate stack.", "check_against_measurements": "This method missed its check: for six elements, differences between mean shifts were 0.32 V off, where 0.25 was allowed and predicting no change gives 0.44. That supports a large change's direction, and not its size. The other quantities are unchecked. No measured shift was compared for P. Measured with Sc alone, in other stacks: −0.05 V for a whole film of its oxide, with fixed charge taken out (Adachi et al., ECS Transactions 11(4), 157, 2007).", "limits": "There is no silicon channel, gate metal or fixed charge, and the layer was put at the interface by hand. The potentials have no explicit long-range electrostatics. PET-MAD's energies favour large dipoles more than r²SCAN's do, so it probably exaggerates differences between layers. The slab's free faces can set its gap. The melt's height is fixed by an assumed volume for each oxide, which the added thickness mostly repeats.", "note": "This is one small glass. Its step scatters from glass to glass by 0.6 to 1.2 V, depending on the layer, so only the mean of many is a prediction. A state's shares are as the DFT code divides it among the atoms, and another division would give other shares.", "zero_of_the_shifts": "The blank only adds HfO₂ to HfO₂, which should shift nothing, yet its vacuum step lies 0.26 ± 0.05 V from that of the stack with no layer, for an unknown cause. So the zero of these shifts is unsure by about that much, and those from the blank were mostly more negative than the measured ones. This layer's mean shift is negative from the blank and positive from the stack with no layer, so the calculation doesn't show which way it moves a threshold.", "threshold_shift_of_all_cells_V": {"mean": -0.219, "standard_error": 0.077, "cells": 128, "mean_from_the_stack_with_no_layer": 0.046}, "r2SCAN": {"vacuum_step_hafnia_less_silica_eV": -0.665, "slab_gap_eV": 4.092, "highest_filled_state_shares": {"O": 0.96, "Si": 0.0, "Hf": 0.04, "Sc": 0.0, "P": 0.0}, "lowest_empty_state_shares": {"O": 0.26, "Si": 0.01, "Hf": 0.14, "Sc": 0.59, "P": 0.0}, "threshold_shift_V": -1.72, "largest_force_left_eV_per_angstrom": 0.324, "dopants": {"P": {"effective_coordination_number": 3.93, "oxygen_bond_angstrom": 1.542, "share_of_its_oxygens_on_Si": 0.25, "share_of_its_oxygens_on_Hf": 0.62}, "Sc": {"effective_coordination_number": 4.68, "oxygen_bond_angstrom": 2.069, "share_of_its_oxygens_on_Si": 0.36, "share_of_its_oxygens_on_Hf": 0.55}}, "Si_O_Si_bridges": 42, "oxygens_on_one_Si": 12, "O_O_bonds": 0}, "structure_from_the_learned_potentials": {"cell_angstrom": [10.5, 10.5, 29.0], "elements": "O Si Si Si O O O Si O O O Si Si O Si O Si Si Si O Si O O Si O O O Si Si O O O O O Si O O Si O O Si O O O O Si O O Si O O O O Si O Si O O O Si Si O O Si O O O O O O O O Hf O O Hf O O O O Hf O O Hf Hf O Hf O O O Hf O Hf O O O O O Hf O Hf O O O Hf O O Hf O O Hf Hf O O Hf O O O O Hf Hf O O O O Hf O Hf O O Hf O O O Hf O O O Hf O Hf O O Hf Sc Sc O O Sc O O P O O O O O P O Sc O O Sc O Sc O", "tags": "1110001111100100011011100101100111000101100000110010101100000111001000012121221112122112221111122121211122121111212222112211112222121122222211211111111111111111111111", "positions_angstrom": [[0.468, 4.939, 12.416], [4.342, 4.171, 11.422], [6.435, 7.3, 9.075], [1.159, 3.825, 5.891], [6.919, 7.622, 5.907], [6.469, 1.469, 6.128], [10.357, 4.23, 9.882], [9.911, 4.235, 11.43], [10.056, 0.23, 12.661], [7.562, 0.856, 11.245], [5.567, 8.456, 9.849], [8.874, 3.632, 6.216], [10.361, 4.846, 8.392], [3.849, 3.005, 12.37], [3.841, 4.795, 5.695], [1.033, 4.197, 7.478], [7.846, 0.888, 6.805], [7.131, 1.387, 9.781], [4.777, 9.908, 9.771], [4.77, 3.497, 5.296], [7.156, 4.52, 10.623], [10.057, 0.912, 10.091], [2.436, 7.272, 18.36], [8.081, 8.376, 6.79], [1.217, 0.791, 8.128], [1.736, 3.858, 14.522], [1.856, 8.238, 7.308], [4.855, 1.102, 15.374], [0.56, 10.423, 9.295], [8.982, 2.022, 6.51], [10.392, 9.069, 8.76], [5.948, 4.289, 11.642], [3.745, 5.595, 11.912], [8.44, 4.898, 11.597], [2.26, 1.358, 7.025], [3.602, 4.779, 7.294], [3.718, 9.927, 8.518], [10.452, 1.441, 11.562], [2.317, 4.683, 5.102], [7.354, 3.072, 9.831], [0.98, 5.209, 13.96], [7.567, 8.204, 8.35], [1.594, 2.268, 5.876], [10.159, 4.002, 5.265], [4.715, 6.122, 5.373], [6.066, 3.047, 6.179], [4.455, 7.745, 13.44], [5.593, 0.802, 9.64], [0.318, 7.854, 7.784], [0.245, 6.421, 8.558], [1.557, 9.869, 10.421], [8.157, 9.908, 6.249], [1.461, 1.841, 11.784], [4.162, 3.597, 8.236], [9.577, 2.736, 11.958], [3.26, 6.851, 12.787], [7.372, 3.883, 5.654], [3.384, 2.216, 7.837], [7.768, 0.681, 8.391], [3.17, 9.232, 7.142], [5.41, 7.195, 6.383], [4.074, 3.956, 9.809], [6.953, 5.972, 9.872], [2.536, 9.389, 11.562], [5.585, 6.609, 7.898], [2.811, 0.039, 6.248], [3.992, 9.97, 11.207], [9.612, 7.793, 6.663], [8.996, 4.578, 7.539], [4.389, 8.449, 6.451], [5.712, 3.369, 7.751], [5.902, 1.979, 16.167], [4.233, 0.015, 23.469], [7.074, 8.238, 16.246], [5.706, 0.016, 22.084], [0.635, 8.171, 18.547], [2.941, 8.773, 23.841], [8.226, 7.014, 21.89], [10.14, 5.437, 14.867], [4.26, 10.004, 19.128], [10.439, 0.76, 17.645], [8.229, 3.515, 21.891], [6.881, 10.306, 18.01], [4.234, 3.516, 23.472], [6.818, 5.268, 22.376], [7.83, 6.083, 17.799], [1.154, 3.716, 19.236], [5.701, 7.017, 22.082], [0.134, 1.765, 23.892], [0.134, 8.767, 23.894], [7.953, 0.054, 19.636], [7.138, 5.212, 20.302], [7.913, 3.442, 19.695], [7.066, 1.743, 20.333], [9.741, 4.162, 19.19], [2.98, 0.016, 21.883], [5.381, 8.764, 23.897], [9.8, 6.972, 19.367], [9.486, 3.515, 23.472], [4.793, 7.648, 16.17], [1.567, 5.27, 22.37], [1.549, 1.808, 20.126], [8.811, 1.766, 18.455], [1.113, 2.325, 17.505], [1.571, 1.768, 22.369], [0.45, 7.019, 22.079], [8.674, 3.822, 16.434], [6.821, 1.766, 22.377], [3.474, 1.927, 15.238], [10.053, 7.705, 16.796], [5.588, 8.823, 14.668], [5.35, 9.076, 17.808], [5.706, 3.517, 22.085], [5.433, 7.261, 18.764], [1.57, 8.768, 22.368], [0.455, 0.017, 22.078], [0.132, 5.267, 23.895], [5.379, 5.267, 23.898], [7.171, 8.764, 20.227], [2.528, 0.042, 19.738], [9.483, 7.016, 23.472], [8.232, 0.01, 21.891], [7.942, 2.27, 14.364], [4.668, 10.113, 16.084], [1.903, 5.297, 20.221], [8.89, 8.865, 15.613], [2.978, 3.518, 21.888], [9.488, 0.014, 23.471], [8.192, 5.268, 23.845], [8.194, 1.768, 23.846], [6.173, 6.245, 16.618], [2.938, 5.272, 23.841], [1.675, 8.832, 20.289], [5.453, 0.437, 13.959], [6.819, 8.766, 22.375], [2.974, 7.025, 21.886], [0.453, 3.518, 22.079], [2.942, 1.769, 23.84], [4.23, 7.018, 23.47], [5.382, 1.766, 23.898], [7.854, 6.947, 19.661], [1.254, 4.783, 17.472], [8.192, 8.765, 23.848], [3.504, 6.593, 19.783], [8.338, 4.294, 14.53], [7.404, 0.745, 13.184], [6.955, 5.597, 14.961], [7.55, 9.344, 14.026], [2.436, 3.38, 16.45], [2.492, 7.801, 11.705], [2.011, 9.985, 13.026], [4.801, 3.948, 18.294], [9.728, 9.832, 18.983], [0.952, 0.951, 14.647], [2.123, 6.367, 13.877], [1.542, 10.07, 17.976], [3.651, 2.93, 18.171], [0.636, 10.293, 13.749], [4.47, 4.856, 19.488], [2.46, 2.243, 13.435], [6.242, 3.43, 18.435], [0.063, 9.035, 14.355], [9.778, 5.425, 17.167], [9.134, 0.238, 16.201], [7.79, 1.992, 16.459], [4.717, 4.774, 16.974]]}, "structure_after_r2SCAN": {"cell_angstrom": [10.5, 10.5, 29.0], "elements": "O Si Si Si O O O Si O O O Si Si O Si O Si Si Si O Si O O Si O O O Si Si O O O O O Si O O Si O O Si O O O O Si O O Si O O O O Si O Si O O O Si Si O O Si O O O O O O O O Hf O O Hf O O O O Hf O O Hf Hf O Hf O O O Hf O Hf O O O O O Hf O Hf O O O Hf O O Hf O O Hf Hf O O Hf O O O O Hf Hf O O O O Hf O Hf O O Hf O O O Hf O O O Hf O Hf O O Hf Sc Sc O O Sc O O P O O O O O P O Sc O O Sc O Sc O", "tags": "1110001111100100011011100101100111000101100000110010101100000111001000012121221112122112221111122121211122121111212222112211112222121122222211211111111111111111111111", "positions_angstrom": [[0.554, 4.816, 12.346], [4.374, 4.093, 11.373], [6.454, 7.283, 9.067], [1.159, 3.825, 5.891], [6.919, 7.622, 5.907], [6.469, 1.469, 6.128], [10.357, 4.165, 9.852], [9.926, 4.188, 11.406], [10.123, 0.21, 12.717], [7.649, 0.719, 11.181], [5.574, 8.422, 9.85], [8.874, 3.632, 6.216], [10.361, 4.846, 8.392], [4.146, 2.745, 12.176], [3.841, 4.795, 5.695], [1.033, 4.197, 7.478], [7.846, 0.888, 6.805], [7.13, 1.345, 9.795], [4.777, 9.864, 9.77], [4.77, 3.497, 5.296], [7.164, 4.539, 10.62], [10.084, 0.894, 10.121], [2.712, 6.642, 17.838], [8.081, 8.376, 6.79], [1.217, 0.791, 8.128], [2.026, 3.503, 14.274], [1.856, 8.238, 7.308], [4.98, 0.537, 15.166], [0.572, 10.414, 9.301], [8.982, 2.022, 6.51], [10.392, 9.069, 8.76], [5.917, 4.506, 11.614], [3.457, 5.322, 11.865], [8.478, 4.88, 11.54], [2.26, 1.358, 7.025], [3.602, 4.779, 7.294], [3.718, 9.927, 8.518], [10.452, 1.422, 11.597], [2.317, 4.683, 5.102], [7.288, 3.032, 9.914], [1.114, 4.825, 13.895], [7.567, 8.204, 8.35], [1.594, 2.268, 5.876], [10.159, 4.002, 5.265], [4.715, 6.122, 5.373], [6.066, 3.047, 6.179], [4.458, 7.42, 13.192], [5.591, 0.756, 9.679], [0.318, 7.854, 7.784], [0.245, 6.421, 8.558], [1.561, 9.809, 10.413], [8.157, 9.908, 6.249], [1.457, 1.855, 11.748], [4.162, 3.597, 8.236], [9.556, 2.706, 12.01], [3.128, 6.629, 12.74], [7.372, 3.883, 5.654], [3.384, 2.216, 7.837], [7.768, 0.681, 8.391], [3.17, 9.232, 7.142], [5.41, 7.195, 6.383], [4.084, 3.938, 9.782], [7.03, 5.965, 9.812], [2.523, 9.272, 11.544], [5.585, 6.609, 7.898], [2.811, 0.039, 6.248], [3.976, 9.857, 11.2], [9.612, 7.793, 6.663], [8.996, 4.578, 7.539], [4.389, 8.449, 6.451], [5.712, 3.369, 7.751], [5.968, 1.417, 16.013], [4.623, -0.614, 23.11], [7.247, 7.744, 16.086], [6.095, -0.613, 21.725], [0.98, 7.588, 18.054], [3.33, 8.144, 23.482], [8.615, 6.385, 21.531], [10.277, 4.777, 14.824], [4.596, 9.571, 18.8], [10.797, 0.179, 17.112], [8.618, 2.886, 21.532], [7.159, 9.898, 17.718], [4.623, 2.887, 23.113], [7.207, 4.639, 22.017], [8.074, 5.574, 17.505], [1.524, 3.062, 18.976], [6.09, 6.388, 21.723], [0.524, 1.136, 23.533], [0.523, 8.138, 23.536], [8.379, -0.55, 19.284], [7.541, 4.608, 19.947], [8.247, 2.825, 19.331], [7.474, 1.119, 19.99], [10.092, 3.528, 18.908], [3.37, -0.612, 21.524], [5.771, 8.135, 23.538], [10.224, 6.279, 18.902], [9.875, 2.886, 23.113], [5.016, 7.038, 15.819], [1.956, 4.641, 22.011], [1.876, 1.168, 19.835], [9.201, 1.116, 18.13], [1.44, 1.76, 17.228], [1.96, 1.138, 22.01], [0.839, 6.39, 21.72], [8.776, 3.148, 16.407], [7.21, 1.137, 22.018], [3.601, 1.361, 14.973], [10.358, 7.188, 16.388], [5.739, 8.278, 14.41], [5.667, 8.572, 17.518], [6.095, 2.888, 21.726], [5.537, 6.771, 18.434], [1.959, 8.139, 22.008], [0.844, -0.612, 21.719], [0.521, 4.638, 23.536], [5.768, 4.638, 23.539], [7.551, 8.142, 19.807], [2.827, -0.575, 19.378], [9.873, 6.387, 23.113], [8.621, -0.619, 21.532], [8.058, 1.617, 14.319], [4.817, 9.532, 15.851], [2.228, 4.707, 19.866], [9.027, 8.21, 15.284], [3.368, 2.889, 21.529], [9.878, -0.616, 23.112], [8.581, 4.639, 23.486], [8.584, 1.139, 23.488], [6.346, 5.672, 16.404], [3.328, 4.643, 23.482], [2.142, 8.102, 19.884], [5.618, -0.087, 13.759], [7.208, 8.137, 22.016], [3.363, 6.396, 21.527], [0.842, 2.889, 21.72], [3.331, 1.14, 23.481], [4.62, 6.389, 23.111], [5.771, 1.137, 23.539], [8.324, 6.338, 19.362], [1.526, 4.207, 17.195], [8.581, 8.136, 23.489], [3.709, 6.127, 19.394], [8.491, 3.596, 14.516], [7.571, 0.198, 13.061], [7.138, 4.984, 14.778], [7.67, 8.707, 13.709], [2.744, 2.946, 16.232], [2.358, 7.7, 11.76], [2.072, 10.022, 12.982], [5.023, 3.411, 18.141], [10.11, 9.217, 18.555], [0.907, 0.407, 14.929], [2.102, 6.129, 13.917], [1.882, 9.502, 17.589], [3.794, 2.471, 18.089], [0.662, 10.033, 13.724], [4.817, 4.404, 19.276], [2.783, 1.919, 13.176], [6.423, 2.795, 18.242], [0.15, 8.64, 13.933], [10.033, 4.76, 17.03], [9.192, -0.477, 15.928], [7.859, 1.226, 16.402], [4.914, 4.165, 16.766]]}, "run_times": ["melt and quench of 2 cells with the learned potential PET-MAD, 64 runs (166 atoms): 2,189 to 5,757 s each on 4 vCPUs (AMD EPYC, Intel Xeon).", "r²SCAN relaxation, 128 runs (166 atoms): 149 to 872 s each on 16 vCPUs (AMD EPYC, Intel Xeon).", "HSE06 single point, 4 runs (166 atoms): 520 to 951 s each on 16 vCPUs (AMD EPYC, Intel Xeon)."]}